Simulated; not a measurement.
{"formula": "C12H12Br3N2Sb", "space_group": "P-1", "property": "refractive index and optical absorption", "method": {"name": "r²SCAN+rVV10 by independent particles, moved to HSE06's gap, without excitons, local fields, phonons or spin–orbit coupling", "program": "dft", "known_error": "In our tests on 54 crystals with direct gaps over 1.2 eV, it missed the refractive index measured below the gap by 3% on average, while Abbe numbers were about a quarter too high, and absorption near the edge was often only half the measured."}, "notes": ["Local fields would lower the index and the absorption most for light polarised perpendicular to its chains. If p, d or f levels of Sb form a band edge, spin–orbit coupling mixes them, which can brighten a weak or forbidden transition, though not one that parity forbids, and can shrink the spread between polarisations.", "The onsets share the error of HSE06's gap. In our tests on 150 semiconductors to which it gave 1 to 4 eV, HSE06 missed the measured gap by 0.3 eV on average, and was up to about 1 eV too narrow in ionic ones.", "Coordinates of k are in the reciprocal axes of the conventional cell.", "The remaining notes are on the crystal's structure and ground state.", "The gap in r²SCAN+rVV10 is typically 20 to 30% too narrow, by our tests."], "values": {"refractive_index_at_long_wavelengths": 1.92, "electronic_permittivity": 3.69, "refractive_index_at_589_nm": 2.0, "refractive_index_at_589_nm_by_polarisation": {"at 26° from c": 1.88, "at 37° from b": 1.98, "at 47° from a": 2.11}, "birefringence_at_long_wavelengths": 0.209, "birefringence_at_589_nm": 0.23, "abbe_number": 16, "onset_of_direct_absorption_at_1_per_μm_eV": 3.49, "onset_above_band_gap_eV": 0.14, "onset_of_direct_absorption_at_10_per_μm_eV": 4.08, "direct_absorption_at_589_nm_per_μm": 0, "efficiency_of_an_ideal_solar_cell_0.5_μm_thick_by_direct_absorption_percent": 1.2}, "structure": {"cell": {"a": 8.821, "b": 9.443, "c": 10.372, "alpha": 68.94, "beta": 70.04, "gamma": 79.62}, "sites": [["N", "2i", 0.1111, 0.1257, 0.2132], ["N", "2i", 0.2481, 0.243, 0.7341], ["H", "2i", 0.0328, 0.6894, 0.8691], ["H", "2i", 0.1014, 0.4294, 0.6594], ["H", "2i", 0.149, 0.5018, 0.1026], ["H", "2i", 0.2652, 0.9538, 0.2973], ["H", "2i", 0.2889, 0.6183, 0.6212], ["H", "2i", 0.2915, 0.491, 0.3693], ["H", "2i", 0.4062, 0.0694, 0.8105], ["H", "2i", 0.4134, 0.5498, 0.1039], ["H", "2i", 0.392, 0.7562, 0.2226], ["H", "2i", 0.4351, 0.3349, 0.3998], ["H", "2i", 0.4603, 0.1287, 0.2729], ["H", "2i", 0.4412, 0.6055, 0.8678], ["C", "2i", 0.0785, 0.2759, 0.1601], ["C", "2i", 0.18, 0.3809, 0.1444], ["C", "2i", 0.2148, 0.3932, 0.6847], ["C", "2i", 0.2463, 0.0758, 0.2515], ["C", "2i", 0.3213, 0.33, 0.1845], ["C", "2i", 0.3203, 0.4976, 0.663], ["C", "2i", 0.3536, 0.1737, 0.2382], ["C", "2i", 0.3865, 0.1919, 0.7673], ["C", "2i", 0.4149, 0.4475, 0.3253], ["C", "2i", 0.4342, 0.436, 0.1758], ["C", "2i", 0.4669, 0.4459, 0.693], ["C", "2i", 0.4977, 0.2891, 0.7485], ["Sb", "2i", 0.0655, 0.051, 0.7736], ["Br", "2i", 0.0252, 0.7514, 0.4424], ["Br", "2i", 0.203, 0.8176, 0.021], ["Br", "2i", 0.2965, 0.9269, 0.6016]], "relaxed_in": "r²SCAN+rVV10", "starting_structure": "a measured one from the Crystallography Open Database"}, "ground_state": {"method": "r²SCAN+rVV10", "program": "dft", "energy_above_hull_meV_per_atom": 186, "magnetic_order": "none"}, "notes_on_the_results": {"notes": ["Every transition is moved up by 0.69 eV, which makes the least direct gap 3.36 eV, as in HSE06. That is also its band gap.", "The transition across r²SCAN+rVV10's least direct gap, at the zone-boundary point k = (0.5, 0.5, 0), is forbidden or nearly so: its Kane energy 2|p|²/m is under 0.01 eV. The first transition at that point whose mean Kane energy is 1 eV or more lies 0.75 eV higher.", "Some polarisation reaches 1 per μm at 3.46 eV, and at 3.88 eV all of them do, a spread of 0.42 eV. The first polarisation lies at 44° from b and the last at 46° from a, 53° apart.", "Up to 10 eV, the mean ε₂, smoothed, has peaks of 2.0 at 4.2 eV, 5.6 at 5.8 eV and 5.7 at 6.3 eV."]}, "run_times": {"this_property": ["HSE06 single point with band energies (60 atoms, 12 k-points, bands at 6 k-points): 40 s on 32 vCPUs (AMD EPYC).", "r²SCAN+rVV10 single point with independent-particle optics, 2 runs (60 atoms, 36 k-points): 47 s (1 k-point for the optics, 90 empty bands) and 18 min (167 empty bands) on 16 vCPUs (AMD EPYC).", "Together these used 5.4 vCPU-hours."]}}